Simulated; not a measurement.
{"formula": "Cu2CoSiO5", "space_group": "C2/m", "property": "surface energy and band edges", "of": {"face": "(1 1 0)", "terminations": ["Cu, with O at 0.18 Å beneath it as cut", "O, with O at 0.15 Å and CoSi at 0.97 Å beneath it as cut"]}, "method": {"name": "r²SCAN+U (U = 2.3 eV on Co) on a slab", "program": "dft"}, "notes": ["The cut breaks 9.7 Cu–O (1.89 to 2.18 Å) and 4.9 Co–O (2.06 Å) bonds per nm², for the two new faces together.", "The slab's two sides differ, so its energy and stress are their means, and any pair of numbers is in the order of the terminations.", "With a U, the d or f electrons at a face may have several states, and no other was sought.", "The slab is bare and stoichiometric. A learned potential (PET-OMat) chose its cut.", "The remaining notes are on the crystal's structure and ground state.", "r²SCAN binds monovalent Cu in oxides too weakly against divalent Cu and the metal, by about 0.1 eV for each Cu atom in our test against measurement. So it makes Cu₂O unstable against CuO and Cu, though the real one is stable.", "r²SCAN+U can choose the wrong magnetic order, or give one to a crystal that really has none."], "caution": "Some of these results are doubtful; see the notes after them.", "structure": {"cell": {"a": 9.453, "b": 6.26, "c": 7.899, "beta": 118.43}, "sites": [["Cu", "4e", 0.25, 0.25, 0], ["Cu", "4i", 0.1109, 0, 0.199], ["Co", "4h", 0, 0.2647, 0.5], ["Si", "4i", 0.2724, 0, 0.651], ["O", "4i", 0.1082, 0, 0.4378], ["O", "4i", 0.1272, 0, 0.9681], ["O", "4i", 0.4346, 0, 0.6312], ["O", "8j", 0.2464, 0.218, 0.7482]], "relaxed_in": "r²SCAN+U (U = 2.3 eV on Co)", "starting_structure": "a calculated one from the Open Quantum Materials Database", "slab": {"atoms": 144, "thickness_A": 20.0, "surface_cell": {"a": 5.67, "b": 14.52, "gamma": 92.3}}}, "values": {"mean_surface_energy_J_per_m2": null, "ionisation_energy_eV": null, "electron_affinity_eV": null}, "ground_state": {"method": "r²SCAN+U", "program": "dft", "energy_above_hull_meV_per_atom": 37, "magnetic_order": "antiferromagnetic"}, "notes_on_the_results": {"notes": ["As cut, the slab has an electric field inside, from a polar cut or from charge that passes between its sides, and it wasn't relaxed. Another termination of this face needn't have one. Such a field tilts a slab's levels, and makes its energy depend on its thickness. So its figures are unreliable, and none is given as a value.", "The remaining notes are on the crystal's structure and ground state.", "In its magnetic order, a distortion shifts atoms by up to 0.04 Å, which is averaged out in the structure that is given.", "The crystal has moments on Cu, which has no U, and in our tests on such compounds the gap in r²SCAN+U was typically a third of HSE06's."], "on_the_method": {"known_error": "None applies, since it gives no value."}}, "run_times": {"this_property": ["The learned potential PET-OMat, first guess at the structure, which DFT may not use (36 atoms): 13 s on 4 vCPUs (AMD EPYC).", "The learned potential PET-OMat, screening and relaxations of candidate slabs, 6 runs: from 6 s (at most 96 atoms) to 17 min (at most 200 atoms, 12 faces) on 16 vCPUs (AMD EPYC), summing to 26 min.", "r²SCAN+U single point, 19 runs (spin-polarised): from 19 s (36 atoms, 40 k-points) to 14 min (108 atoms, 40 k-points, cell with vacuum) on 16 vCPUs (AMD EPYC), summing to 81 min.", "r²SCAN+U single point (144 atoms, 40 k-points, spin-polarised, cell with vacuum): 22 min on 32 vCPUs (AMD EPYC).", "r²SCAN+U relaxation in a fixed cell, 13 runs (spin-polarised): from 64 s (36 atoms, 9 k-points, cell with vacuum, 6 steps) to 32 min (108 atoms, 21 k-points, cell with vacuum, 12 steps) on 16 vCPUs, summing to 1.9 h.", "r²SCAN+U single point with band energies, 3 runs (spin-polarised): from 13 s (36 atoms, 24 k-points, bands at 1 k-point) to 24 min (180 atoms, 10 k-points, bands at 22 k-points, cell with vacuum) on 16 vCPUs (AMD EPYC), summing to 30 min.", "HSE06 single point with band energies (36 atoms, 24 k-points, bands at 5 k-points, spin-polarised): 91 s on 32 vCPUs (AMD EPYC).", "HSE06 single point (36 atoms, 9 k-points, spin-polarised, cell with vacuum): 24 min on 16 vCPUs (Intel Xeon).", "HSE06 single point (108 atoms, 6 k-points, spin-polarised, cell with vacuum): 15 h on 32 vCPUs (Intel Xeon).", "HSE06 single point, with its SCF unconverged (108 atoms, 6 k-points, spin-polarised, cell with vacuum): 45 min on 32 vCPUs (AMD EPYC).", "Together these used 577 vCPU-hours.", "These runs were for 5 cuts of its faces together."]}}